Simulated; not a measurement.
{"formula": "BaCl2", "space_group": "P-62m", "property": "effective masses", "method": {"name": "r²SCAN+rVV10 without spin–orbit coupling or phonons, as the bare bands' conductivity masses, averaged over each edge's carriers at 300 K", "program": "The DFT code and BoltzTraP2 26.3.1", "known_error": "In our tests against HSE06 with spin–orbit coupling, r²SCAN's mean masses were 8% off for the electrons of 12 semiconductors and 13% off for the holes of nine, which were mostly too light."}, "notes": ["A carrier's mass is the harmonic mean over directions.", "The distance to the next band is the least at one k-point, among the states within 0.1 eV of the edge.", "Spin–orbit coupling splits a degenerate valence top, and can make the holes' density-of-states mass lighter.", "The remaining notes are on the crystal's structure and ground state.", "The gap of a halide in r²SCAN+rVV10 is typically 25 to 35% too narrow, by our tests."], "values": {"electron_mass_mₑ": 0.61, "electron_masses_by_direction_mₑ": {"in the ab plane": 0.68, "along c": 0.5}, "electron_density_of_states_mass_mₑ": 0.61, "effective_density_of_conduction_states_at_300_K_per_cm3": 1.2e+19, "conduction_bottom_at": "Γ", "distance_to_the_next_conduction_band_eV": 1.02, "hole_mass_mₑ": 2.6, "hole_masses_by_direction_mₑ": {"in the ab plane": 3.4, "along c": 1.8}, "hole_density_of_states_mass_mₑ": 8.8, "effective_density_of_valence_states_at_300_K_per_cm3": 6.6e+20, "valence_top_at": "Γ", "distance_to_the_next_valence_band_eV": 0.0}, "structure": {"cell": {"a": 8.052, "c": 4.613}, "sites": [["Ba", "1a", 0, 0, 0], ["Ba", "2d", "1/3", "2/3", 0.5], ["Cl", "3f", 0.4109, 0, 0], ["Cl", "3g", 0.7439, 0, 0.5]], "relaxed_in": "r²SCAN+rVV10", "starting_structure": "a calculated one from the Materials Project"}, "ground_state": {"method": "r²SCAN+rVV10", "program": "dft", "energy_above_hull_meV_per_atom": 0, "magnetic_order": "none"}, "notes_on_the_results": {"notes": ["Two bands meet at the valence top, to within 5 meV."]}, "run_times": {"this_property": ["r²SCAN+rVV10 single point with band energies (9 atoms, 45 k-points, bands at 25 k-points): 12 s on 4 vCPUs (AMD EPYC).", "r²SCAN+rVV10 single point with band energies, 5 runs (9 atoms, 45 k-points): from 9 s (bands at 125 k-points) to 18 s (bands at 320 k-points) on 16 vCPUs (AMD EPYC), summing to 60 s.", "BoltzTraP2, band interpolation and Boltzmann transport (9 atoms, 7 bands, 441 irreducible k-points): 14 s on 4 vCPUs (AMD EPYC).", "Together these used 18 vCPU-minutes."]}}